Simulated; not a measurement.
{"formula": "ZrNi8Zn3", "space_group": "P3m1", "property": "orbital make-up of the electronic states", "method": {"name": "r²SCAN, with Löwdin's projections of the states", "program": "our DFT code", "known_error": "In our tests on 61 crystals, our DFT code and VASP agreed within 0.05 eV on a centre and 1 point on a share nine times in ten, but another choice of orbitals often changes a share by 10 to 60% of itself, and typically moves a centre by 0.1 eV, or by 0.3 for an early metal's d and 0.7 for a metal's p."}, "notes": ["Our DFT code projects the states on free atoms' orbitals, made orthogonal by Löwdin's method, and our own script averages over energy, so counts and shares are approximate.", "A shell's centre is the mean energy of the middle 80% of its filled states, over all its element's atoms, and its marks are the means around their 10% and 90% points. Its count includes its share of the bonds, so a formally empty shell has one too.", "In our tests against measurement (in arXiv:1505.05245 and arXiv:2007.11150), r²SCAN put the d states of Zn and Cd 1.6 to 3.2 eV too high.", "Energies are from the Fermi level, and states are counted down to −12 eV, or −17 for Zr 4d and Zn 3d. A shell may have gaps between its marks, so its centre is a mean and needn't be a level. Weight in a distant band can pull a mark far out, and the centre too.", "Densities of states are of both spins, and are converged to about 5%, except beside narrow peaks and in dips. Those at the Fermi level are averaged over about 0.1 eV, so beside a steep edge they take in its tail.", "The rest of the states lies in shells that aren't named, such as most elements' outer s, or in no orbital, as between the atoms. Most metals' empty p shells aren't projected on, so their neighbours' counts and shares take in part of that weight."], "caution": "The crystal's structure or ground state is in some doubt; see the notes after the results.", "structure": {"cell": {"a": 4.705, "c": 7.664}, "sites": [["Zr", "1a", 0, 0, 0], ["Ni", "1b", "1/3", "2/3", 0.0745], ["Ni", "1b", "1/3", "2/3", 0.5748], ["Ni", "3d", 0.1647, 0.8353, 0.3256], ["Ni", "3d", 0.5027, 0.4973, 0.8205], ["Zn", "1a", 0, 0, 0.6205], ["Zn", "1c", "2/3", "1/3", 0.1563], ["Zn", "1c", "2/3", "1/3", 0.5165]], "relaxed_in": "r²SCAN", "starting_structure": "a calculated one from the Alexandria database"}, "values": {"filled_shells": {"Zr 4d": {"electrons_per_atom": 3.4, "centre_eV": -2.84, "lower_mark_eV": -5.5, "upper_mark_eV": -0.6}, "Ni 3d": {"electrons_per_atom": 8.9, "centre_eV": -2.07, "lower_mark_eV": -3.8, "upper_mark_eV": -0.6}, "Zn 3d": {"electrons_per_atom": 10.0, "centre_eV": -7.35, "lower_mark_eV": -7.6, "upper_mark_eV": -6.9}}, "states_at_the_fermi_level_per_eV_per_atom": 0.87, "mean_states_per_eV_per_atom_in_ranges_from_the_fermi_level": {"−1.5 to 0 eV": 1.58, "−0.3 to 0 eV": 1.04, "0 to 0.3 eV": 0.68, "0 to 1.5 eV": 0.51}, "shares_at_the_fermi_level_percent": {"Ni 3d": 79, "Zr 4d": 6, "the rest": 15}, "states_at_the_fermi_level_per_eV_per_atom_of_its_element": {"Zr 4d": 0.62, "Ni 3d": 1.03, "Zn 3d": 0.01}}, "ground_state": {"method": "r²SCAN", "program": "our DFT code", "energy_above_hull_meV_per_atom": 103, "magnetic_order": "ferromagnetic", "kind_of_order_is_decided_in_this_method": false}, "notes_on_the_results": {"notes": ["Within 1.5 eV of the Fermi level the density of states, per eV and atom and averaged over about 0.1 eV, is highest (2.30) at −1.00 eV. Within 1.5 eV of the Fermi level it is lowest (0.28) at the upper end of that range.", "The remaining notes are on the crystal's structure and ground state.", "The magnetic order is undecided, since the lowest states are too close to rank with confidence. DFT often gives a metal weak moments that the real one lacks, so this one's may not be real."]}, "run_times": {"this_property": ["Our DFT code, r²SCAN single point with density of states (12 atoms, 405 k-points, 2,304-point k-mesh for the density of states, spin-polarised): 1.7 min on 16 vCPUs (AMD EPYC)."]}}